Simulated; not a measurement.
{"formula": "SrPb2Br6·5H2O", "space_group": "C2/c", "property": "band gap under pressure", "method": {"name": "r²SCAN, from cells of slightly less and more volume with the shape and atoms relaxed, at 0 K", "program": "dft", "known_error": "In our tests of r²SCAN on nine mostly stiff crystals without moments, the gap's dE/d ln V was on average 1.0 eV from the measured one and its dE/dP 7 meV per GPa, though a soft crystal's error per GPa can be many times that."}, "notes": ["The slopes leave out spin–orbit coupling, which can change them.", "The remaining notes are on the crystal's structure and ground state.", "The gap in r²SCAN is typically 20 to 30% too narrow, by our tests.", "With spin–orbit coupling a gap in r²SCAN is usually too narrow, so it needn't be nearer the real one than the gap without."], "caution": "Some of these results are doubtful; see the notes after them.", "structure": {"cell": {"a": 15.309, "b": 12.35, "c": 9.315, "beta": 114.67}, "sites": [["Sr", "4e", 0, 0.0128, 0.25], ["Pb", "8f", 0.1425, 0.4127, 0.9718], ["O", "4e", 0, 0.2169, 0.25], ["O", "8f", 0.0705, 0.0891, 0.5597], ["O", "8f", 0.1743, 0.076, 0.3112], ["H", "8f", 0.0548, 0.2644, 0.2731], ["H", "8f", 0.0524, 0.1652, 0.5491], ["H", "8f", 0.1405, 0.0915, 0.6128], ["H", "8f", 0.1796, 0.1123, 0.2222], ["H", "8f", 0.2095, 0.1215, 0.402], ["Br", "8f", 0.0668, 0.3712, 0.6077], ["Br", "8f", 0.1469, 0.1657, 0.9664], ["Br", "8f", 0.1935, 0.3688, 0.3166]], "relaxed_in": "r²SCAN", "starting_structure": "a calculated one from the Materials Project"}, "values": {"gap_slope_with_pressure_meV_per_GPa": 38.4, "gap_slope_with_log_volume_eV": -0.84, "least_direct_gap_slope_with_log_volume_eV": -1.67, "hydrostatic_bulk_modulus_GPa": 21.8}, "ground_state": {"method": "r²SCAN", "program": "dft", "energy_above_hull_meV_per_atom": 0, "band_gap_eV": 4.03, "band_gap_with_spin_orbit_eV": 3.24, "magnetic_order": "none"}, "notes_on_the_results": {"notes": ["With 2% less and more volume (steps of 0.02 in ln V), and the shape and atoms relaxed, the pressure changes by +0.47 and −0.40 GPa, which is a bulk modulus of 21.8 GPa. Each 1% of volume changes a by 0.40%, b by 0.36% and c by 0.26%, and the angles too.", "The r²SCAN gap changes by +20 meV when squeezed and by −14 meV when stretched, so dE/d ln V is −0.84 eV and dE/dP is 38.4 meV per GPa.", "The least direct gap changes by +37 meV when squeezed and by −29 meV when stretched, so its dE/d ln V is −1.67 eV and its dE/dP is 76.5 meV per GPa.", "A slope of under 1 eV in the volume is within the method's error, so even its sign is unsure."]}, "run_times": {"this_property": ["r²SCAN relaxation in a fixed cell, 9 runs (48 atoms, 48 k-points): from 46 s (2 steps) to 3.0 min (6 steps) on 16 vCPUs (Intel Xeon), summing to 14 min.", "r²SCAN single point with band energies, 3 runs (48 atoms, 12 k-points): from 20 s (bands at 33 k-points) to 38 s (bands at 37 k-points) on 16 vCPUs (Intel Xeon), summing to 93 s.", "Together these used 4.1 vCPU-hours."]}}